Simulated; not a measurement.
{"formula": "NiTi3Te6", "space_group": "R-3", "property": "electric field gradients and quadrupole couplings", "method": {"name": "r²SCAN", "program": "our DFT code", "known_error": "In our tests on 74 crystals, none a known magnet or with a U, 83 quadrupole couplings lay typically 10% from the measured ones, but small ones can be far off, and in four salts with nearly degenerate d orbitals Fe's Mössbauer splittings were mostly 1.6 to 3 times too large."}, "notes": ["The gradients are for atoms at rest. Vzz is the tensor's principal value of largest size. A coupling is the size of eQVzz/h, for the isotope's tabulated quadrupole moment Q (Stone, IAEA, INDC(NDS)-0833, 2021). A site's number counts its element's sites in the structure's order.", "Spin–orbit coupling is left out, which can move the gradients at and beside Te. In our tests it moved some heavy elements' by next to nothing, and Bi's in Bi₂Se₃ by over half.", "The gradient at Ni is less sure than the known error says. In our repeats of gradients over 0.3 × 10²¹ V/m² that passed our other checks, our DFT code's and VASP's sizes differed by over a quarter at 17 of 48 sites of Ni and 12 of 44 of Ir, against 4% of all others.", "The gradients are those of the magnetic state, whose order, uneven filling of the orbitals or slight distortion can give a site a gradient or an asymmetry that the structure's symmetry forbids. Where it makes a site's atoms differ, the largest is given. An NQR line leaves out the hyperfine field of that order, which would split it.", "The remaining notes are on the crystal's structure and ground state.", "r²SCAN can give a metal moments that are too large, or that the real one lacks, and can choose the wrong order."], "caution": "Some of these results are doubtful; see the notes after them.", "structure": {"cell": {"a": 6.663, "c": 19.194}, "sites": [["Ni", "3a", 0, 0, 0], ["Ti", "3b", 0, 0, 0.5], ["Ti", "6c", 0, 0, 0.1657], ["Te", "18f", 0.0002, 0.3351, 0.9206]], "relaxed_in": "r²SCAN", "starting_structure": "a calculated one from the Open Quantum Materials Database"}, "values": {"sites": {"Ni": {"Vzz_1e21_V_per_m2": -0.52, "asymmetry": 0.0, "isotope": "61Ni", "quadrupole_coupling_size_MHz": 2.03, "highest_NQR_line_MHz": 1.01}, "Ti1": {"Vzz_1e21_V_per_m2": -1.5, "asymmetry": 0.0, "Vzz_axis": "along c", "isotope": "49Ti", "quadrupole_coupling_size_MHz": 8.97, "highest_NQR_line_MHz": 1.92}, "Ti2": {"Vzz_1e21_V_per_m2": -2.19, "asymmetry": 0.0, "Vzz_axis": "along c", "isotope": "49Ti", "quadrupole_coupling_size_MHz": 13.1, "highest_NQR_line_MHz": 2.81}, "Te": {"Vzz_1e21_V_per_m2": 11.5, "asymmetry": 0.23}}}, "ground_state": {"method": "r²SCAN", "program": "our DFT code", "energy_above_hull_meV_per_atom": 63, "magnetic_order": "ferrimagnetic"}, "notes_on_the_results": {"notes": ["At Ni and Te, a coarser mesh of k-points may change the gradient by up to a quarter, or by 0.04 × 10²¹ V/m² where it is small."]}, "run_times": {"this_property": ["Our DFT code, r²SCAN single point with electric field gradients, 2 runs (10 atoms, spin-polarised): 82 s (800 k-points) and 3.5 min (2,000 k-points) on 16 vCPUs (AMD EPYC)."]}}